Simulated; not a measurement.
{"material": "amorphous Zr₆₇W₂₈Al₅", "nominal_atomic_percent": {"Al": 5.0, "W": 28.0, "Zr": 67.0}, "how_its_cells_were_made": "The learned potential PET-MAD-S 1.6 cooled 6 melts of about 100 atoms (starting temperature 2700 to 2900 K) at 29 to 32 K/ps, with its pressure corrected to DFT's, to 45% of their starting temperature, and then to 300 K in a few ps. VASP, in r²SCAN at one k-point, without spin, then relaxed each glass's atoms and volume at 0 K. So fast a quench leaves more disorder than a real glass has, and the composition may really crystallise or unmix.", "cell": "Number 3 of 6. One cell's values scatter about the glass's.", "atoms_in_the_cell": {"Al": 4, "W": 28, "Zr": 66}, "structure": {"method": "A learned potential's quench, relaxed in r²SCAN by VASP.", "cubic_cell_side_angstrom": 12.699, "positions_angstrom": {"Al": [[6.57, 5.2, 3.83], [9.29, 2.18, 1.02], [11.51, 4.92, 9.46], [11.28, 7.74, 10.98]], "W": [[6.07, 11.03, 5.87], [8.53, 8.05, 1.33], [2.11, 12.34, 12.49], [1.35, 10.86, 4.49], [0.77, 6.25, 2.17], [8.43, 0.87, 11.56], [9.01, 12.49, 1.98], [12.65, 0.16, 5.22], [11.2, 11.57, 3.1], [5.7, 5.7, 11.82], [0.91, 10.13, 8.0], [0.44, 8.07, 0.34], [3.33, 10.56, 6.8], [8.91, 4.33, 4.84], [1.81, 8.18, 10.74], [5.75, 10.02, 8.44], [1.63, 2.04, 0.09], [2.73, 9.75, 0.01], [4.81, 11.51, 0.2], [6.75, 0.7, 0.72], [3.17, 11.33, 2.36], [4.13, 9.85, 4.35], [8.99, 6.58, 3.48], [6.34, 6.69, 1.47], [11.13, 9.69, 8.76], [1.74, 12.65, 7.24], [3.42, 6.24, 10.31], [6.36, 0.88, 5.81]], "Zr": [[6.19, 11.84, 3.1], [8.31, 6.59, 11.58], [2.15, 8.62, 2.76], [3.32, 3.97, 11.79], [4.26, 3.19, 4.21], [1.03, 0.75, 2.6], [3.61, 0.15, 4.9], [1.14, 2.63, 4.92], [10.07, 4.04, 11.72], [11.57, 9.97, 5.79], [10.71, 7.13, 5.72], [3.43, 2.61, 7.01], [0.18, 7.39, 8.4], [1.18, 5.59, 5.07], [9.16, 9.72, 3.47], [7.61, 10.56, 0.39], [7.13, 3.23, 11.73], [10.02, 1.91, 9.36], [0.47, 10.69, 1.53], [5.04, 9.09, 1.73], [8.07, 12.14, 7.94], [3.17, 11.01, 9.93], [2.51, 1.85, 9.66], [0.63, 5.55, 11.71], [11.0, 4.48, 6.79], [8.34, 4.43, 8.79], [8.38, 4.74, 1.55], [2.25, 4.1, 2.24], [8.52, 9.29, 10.21], [4.54, 1.18, 11.44], [6.92, 1.88, 8.97], [11.08, 12.31, 7.43], [6.44, 11.69, 10.54], [7.33, 2.14, 3.4], [3.34, 8.24, 8.48], [6.33, 3.61, 6.34], [3.88, 5.61, 6.66], [5.29, 4.01, 1.45], [9.73, 7.08, 8.65], [10.52, 9.79, 0.55], [1.65, 4.69, 8.6], [7.73, 6.31, 6.33], [11.85, 8.27, 3.23], [4.78, 0.09, 8.0], [0.06, 2.18, 7.74], [12.14, 3.44, 1.2], [8.89, 12.2, 4.93], [8.43, 9.33, 6.83], [5.21, 8.68, 11.32], [11.36, 4.88, 3.67], [5.26, 8.24, 6.33], [1.79, 8.25, 5.77], [5.03, 4.23, 9.18], [11.51, 0.38, 0.29], [0.12, 10.28, 11.12], [3.97, 1.32, 1.79], [0.36, 12.64, 9.85], [6.76, 8.39, 3.96], [10.63, 1.76, 3.61], [9.96, 11.68, 10.56], [4.05, 6.56, 3.67], [12.5, 2.66, 10.84], [10.82, 6.46, 0.92], [6.41, 7.11, 9.0], [3.29, 6.79, 0.5], [9.12, 2.04, 6.5]]}}, "density": {"method": "The volume that VASP's r²SCAN gave after the learned potential's quench.", "known_error": "Against 31 measured amorphous metals it was 3% high on average, and its root-mean-square error in a change was 9%.", "g_per_cm3": 9.14}, "resistivity": {"method": "Calculated by the Kubo–Greenwood formula, in r²SCAN without spin, by our plane-wave PAW DFT code, at 500 eV on a shifted 3×3×3 mesh. The formula's delta function is broadened to a half-width of 0.1 eV at 1/e of its height. The conductivity is averaged over the axes. The structure is VASP's relaxed one, with no thermal motion, so the temperature enters only by the Fermi function. Spin–orbit coupling, localisation beyond the cell, and a real sample's impurities, voids and surfaces are left out.", "known_error": "It narrowly missed our bar on 93 measured amorphous metals with under 40% of Mn, Fe and Co. It was about 10% low on average, and the root-mean-square error of the logarithm was 26% (32% among films), against 53% for one constant. By a split made afterwards, the 71 that are based on transition metals give 21% against 28%, with 83% of clearly different pairs in the right order, where our bar is 85%. All ten that measure over 300 µΩ cm came out at 0.4 to 0.7 of that. Only one of the 93 held nitrogen, and none was a boride or phosphide of an early transition metal.", "cautions": ["Some of these results are doubtful; see the notes after them."], "at_300_k_microohm_cm": 158.0, "at_other_broadenings_microohm_cm": {"0.05 eV": 170.0, "0.2 eV": 152.0, "0.4 eV": 143.0}, "notes_on_the_results": {"cautions": ["In this cell, Bragg reflections are stronger than in most of our glasses, and such partial order can lower the resistivity.", "In this cell, the program found no broadening at which the conductivity is level at 300 K.", "Among the checked alloys that were calculated at 100 to 200 µΩ cm, one constant did as well as this method (22%), so a small difference from another such alloy may not be real."]}}, "density_of_states": {"method": "Our sums over the same levels, in r²SCAN without spin, by our plane-wave PAW DFT code, each broadened by exp(−x²/s²) with s = 0.15 eV, and counting both spins.", "known_error": "It wasn't checked against measurements. A measured Sommerfeld coefficient is larger than the bare one, by the electrons' coupling to vibrations and spins.", "at_the_fermi_level_per_ev_and_atom": 0.95}, "run_times": ["r²SCAN ground state and Kubo–Greenwood sums in our DFT code (98 atoms): 344 s on 16 vCPUs (AMD EPYC)."]}